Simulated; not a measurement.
{"formula": "La3AuGe3", "space_group": "Imm2", "property": "magnetic moments under pressure", "method": {"name": "r²SCAN, from cells of slightly less and more volume with the shape and atoms relaxed, at 0 K", "program": "dft", "known_error": "In our tests of r²SCAN on three strongly magnetic metals, the net moment's fall with pressure was within 12% of the measured one in two of them, but three times too small in YFe₂, and in 29 crystals whose d ln m/d ln V was 1 or more, another meta-GGA found no magnetic order in half, and typically differed by a factor of two in the rest."}, "notes": ["The values leave out spin–orbit coupling."], "caution": "The crystal's structure or ground state is in some doubt; see the notes after the results.", "structure": {"cell": {"a": 4.277, "b": 4.449, "c": 19.156}, "sites": [["La", "2a", 0, 0, 0], ["La", "2a", 0, 0, 0.368], ["La", "2b", 0, 0.5, 0.6813], ["Au", "2b", 0, 0.5, 0.2494], ["Ge", "2a", 0, 0, 0.5385], ["Ge", "2a", 0, 0, 0.8278], ["Ge", "2b", 0, 0.5, 0.1187]], "relaxed_in": "r²SCAN", "starting_structure": "a calculated one from the Alexandria database"}, "values": {"log_moment_slope_with_log_volume": -0.34, "hydrostatic_bulk_modulus_GPa": 71.5}, "ground_state": {"method": "r²SCAN", "program": "dft", "energy_above_hull_meV_per_atom": 46, "magnetic_order": "antiferromagnetic"}, "notes_on_the_results": {"notes": ["With 2% less and more volume (steps of 0.02 in ln V), and the shape and atoms relaxed, in the same magnetic order, the pressure changes by +1.49 and −1.37 GPa, which is a bulk modulus of 71.5 GPa. Each 1% of volume changes a by 0.33%, b by 0.39% and c by 0.29%.", "The integral of the spin density's size, which is 0.19 μB per atom, changes by +0.58% when squeezed and by −0.78% when stretched, so d ln m/d ln V is −0.34.", "The remaining notes are on the crystal's structure and ground state.", "Only some starts reach its moments, and DFT often gives such a metal moments that the real one lacks, so this one's may not be real."]}, "run_times": {"this_property": ["r²SCAN relaxation in a fixed cell, 6 runs (14 atoms, 252 k-points, spin-polarised): from 1.8 min (2 steps) to 3.5 min (4 steps) on 16 vCPUs (Intel Xeon), summing to 14 min."]}}